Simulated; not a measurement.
{"formula": "KNpGeO5", "space_group": "C2/c", "property": "relaxed structure and formation energy", "method": {"name": "r²SCAN+U (U = 1 eV on Np)", "program": "dft", "known_error": "On 18 oxides and halides of Np and Pu in our tests, each left out of the fit of its elements' energies, it missed measured formation enthalpies by 0.04 eV per atom on average, but, partly against estimated enthalpies, it put some halides 0.05 to 0.27 too low."}, "notes": ["A learned potential took the relaxation's first steps, and DFT finished it. No distortion of lower symmetry was looked for, except any that an order of spins or orbitals brings, so the crystal may be unstable against one.", "The values with spin–orbit coupling rest on a further run, with no atom moved and the spins started along c. All the others leave it out.", "The hull is built from a list of measured and predicted phases of these elements, in the same method. Most of those were relaxed by a learned potential and then loosely by DFT, which in a few left the potential's cell as it was.", "The energies of the metals with a U, and of O₂, F₂ and Cl₂, each have a shift that is fitted to measured formation enthalpies.", "A label such as O1 counts that element's sites, in the structure's order.", "The formation energy is relative to bcc K, Np's fitted energy, diamond Ge and O₂'s fitted energy.", "Our list of phases has no other structure of this formula, so none was compared.", "The moments on neptunium are the spins alone, without the orbital moment, which opposes the spin and is usually as large or larger. The real moments on neptunium, and their order, may be quite different, or they may vanish.", "Neptunium has no stable isotope, so this crystal is radioactive.", "Its gap is called direct or indirect in the zone of the magnetic cell, which is twice as large as the crystal's primitive cell and folds its bands.", "The formation energy isn't corrected for spin–orbit coupling.", "In our tests on NpO₂ and PuO₂, the gap in r²SCAN+U was 0.9 to 1.4 eV too narrow (against the measured gaps in McCleskey et al., J. Appl. Phys. 113, 013515, 2013).", "With spin–orbit coupling a gap in r²SCAN+U is usually too narrow, so it needn't be nearer the real one than the gap without.", "r²SCAN+U can choose the wrong magnetic order, or give one to a crystal that really has none."], "caution": "Some of these results are doubtful; see the notes after them.", "structure": {"cell": {"a": 7.264, "b": 9.682, "c": 7.875, "beta": 114.77}, "sites": [["K", "4e", 0, 0.3342, 0.25], ["Np", "4a", 0, 0, 0], ["Ge", "4e", 0, 0.6872, 0.25], ["O", "4e", 0, 0.0658, 0.25], ["O", "8f", 0.0898, 0.2088, 0.6174], ["O", "8f", 0.1924, 0.4245, 0.899]], "relaxed_in": "r²SCAN+U (U = 1 eV on Np)", "before_relaxation": {"source": "a calculated one from the Alexandria database", "space_group": "C2/c", "cell": {"a": 7.395, "b": 9.716, "c": 7.987, "beta": 115.19}, "sites": [["K", "4e", 0, 0.3318, 0.25], ["Np", "4a", 0, 0, 0], ["Ge", "4e", 0, 0.6866, 0.25], ["O", "4e", 0, 0.0603, 0.25], ["O", "8f", 0.0858, 0.2075, 0.6151], ["O", "8f", 0.194, 0.4264, 0.8952]]}}, "values": {"formation_energy_eV_per_atom": -2.553, "energy_above_hull_meV_per_atom": 47, "band_gap_eV": 1.85, "gap_is_direct": false, "least_direct_gap_eV": 1.88, "density_g_per_cm3": 5.66, "volume_Å3_per_atom": 15.71, "magnetic_order": "antiferromagnetic", "kind_of_order_is_decided_in_this_method": true, "net_moment_μB_per_formula_unit": 0.0, "band_gap_with_spin_orbit_eV": 1.44, "dimensions_of_bonding": 3, "is_polar": false, "nearest_neighbours_Å": {"Ge–O": 1.76, "Np–O": 2.07, "K–O": 2.6}, "neighbours": {"K": "7 O at 2.60 to 2.95 Å", "Np": "6 O (2 at 2.07, 2 at 2.16 and 2 at 2.21 Å) [NpO₆ octahedron, angles 86 to 94°]", "Ge": "4 O (2 at 1.76 and 2 at 1.77 Å) [GeO₄ tetrahedron, angles 105 to 111°]", "O1": "2 Np at 2.07 Å (144° apart) and 1 K at 2.60 Å", "O2": "1 Ge at 1.76 Å, 1 Np at 2.21 Å and 2 K at 2.74 and 2.95 Å", "O3": "1 Ge at 1.77 Å, 1 Np at 2.16 Å and 1 K at 2.72 Å"}, "shortest_distances_of_other_pairs_Å": {"K–Ge": 3.42, "Np–Ge": 3.61, "K–Np": 3.7, "Np–Np": 3.94}, "lowest_mixture_of_other_formulas": [{"formula": "K2Ge4O9", "space_group": "P-3c1", "share_of_atoms": 0.469, "formation_energy_eV_per_atom": -2.018}, {"formula": "K2Np2O7", "space_group": "Imma", "share_of_atoms": 0.344, "formation_energy_eV_per_atom": -2.816, "structure_is_from": "Alexandria"}, {"formula": "NpO2", "space_group": "Fm-3m", "share_of_atoms": 0.188, "formation_energy_eV_per_atom": -3.662, "structure_is_from": "the Materials Project"}], "energy_above_that_mixture_meV_per_atom": 47}, "notes_on_the_results": {"notes": ["Through its 6 O, Np shares corners with 2 Np (Np–O–Np 144°) and 4 Ge. Through its 4 O, Ge shares corners with 4 Np. That count leaves out K.", "Occupations of the f shells' natural orbitals, out of 1 for each spin, with U = 1 eV on Np: Np, majority 1.00, 0.99, 0.33, 0.23, 0.17, 0.10, 0.09 and minority 0.19, 0.16, 0.14, 0.09, 0.08, 0.05, 0.00. These 5f orbitals are found without spin–orbit coupling, which would mix them, so the real states are combinations of them.", "The electrons with a U may settle in several states, and this is the lowest that a search found in this cell.", "Its band edges weren't searched for again with spin–orbit coupling, so its gap with that may be too wide."]}, "run_times": {"relaxation_and_ground_state": ["The learned potential PET-OMat, first guess at the structure, which DFT may not use (16 atoms): 8 s on 4 vCPUs (AMD EPYC).", "r²SCAN+U single point, 6 runs (16 atoms): from 19 s (45 k-points, light settings) to 6.0 min (36 k-points, spin-polarised) on 4 vCPUs (Intel Xeon), summing to 12 min.", "r²SCAN+U single point, 12 runs (spin-polarised): from 17 s (16 atoms, 45 k-points, light settings) to 6.0 min (32 atoms, 90 k-points) on 16 vCPUs (Intel Xeon), summing to 16 min.", "r²SCAN+U search for the lowest filling of the orbitals, 2 runs (spin-polarised, light settings): 1.9 min (32 atoms, 6 k-points) and 4.5 min (16 atoms, 12 k-points) on 4 vCPUs (Intel Xeon).", "r²SCAN+U relaxation (16 atoms, 36 k-points, spin-polarised, 7 steps): 90 s on 16 vCPUs (Intel Xeon).", "r²SCAN+U single point with band energies, 3 runs (32 atoms, spin-polarised): from 72 s (18 k-points, bands at 12 k-points) to 6.1 min (90 k-points, bands at 51 k-points) on 16 vCPUs (Intel Xeon), summing to 13 min.", "r²SCAN+U+SOC single point with band energies (32 atoms, 18 k-points, bands at 12 k-points): 17 min on 16 vCPUs (Intel Xeon).", "Together these used 14 vCPU-hours."]}}